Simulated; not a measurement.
{"formula": "SbPO4", "space_group": "Cmcm", "property": "phonon spectrum", "method": {"name": "harmonic phonons by finite displacements in r²SCAN", "program": "Our DFT code for the forces and phonopy 4.13 for the interpolation, with our own scripts for the force constants and sums", "known_error": "In our tests of r²SCAN, 11 of 136 crystals with a measured structure had an imaginary mode, and in 7 crystals whose lowest mode was at 20i to 73i cm⁻¹, VASP's lay within 9 cm⁻¹ of it."}, "notes": ["The force constants are from frozen waves at 10 distinct wavevectors, on a superlattice that is at least 13 Å across.", "The LO–TO splitting is from Born charges and ε∞ found by perturbation theory in our DFT code with r²SCAN.", "The optical frequencies at Γ are without the shift of the longitudinal modes.", "The zone's boundary is listed only where a wave doubles the cell.", "The dispersion's lines are in the reciprocal axes of the conventional cell, and run from Γ up to the wave that doubles the primitive cell. A point with * is interpolated, which is least sure for the lowest branches, and can make a real mode imaginary. At ζ = 0 the longitudinal modes have their shift for that direction.", "A negative frequency is an imaginary one.", "Wavevectors q are in the reciprocal axes of the conventional cell.", "The values leave out spin–orbit coupling.", "The remaining notes are on the crystal's structure and ground state.", "The gap in r²SCAN is typically 20 to 30% too narrow, by our tests."], "caution": "Some of these results are doubtful; see the notes after them.", "structure": {"cell": {"a": 6.841, "b": 6.597, "c": 7.376}, "sites": [["Sb", "4c", 0, 0.1032, 0.25], ["P", "4c", 0, 0.674, 0.25], ["O", "8f", 0, 0.1675, 0.5904], ["O", "8g", 0.1803, 0.5397, 0.25]], "relaxed_in": "r²SCAN", "starting_structure": "a calculated one from the Alexandria database"}, "values": {"has_imaginary_modes": true, "most_imaginary_frequency_cm-1": -70, "most_imaginary_at": "q = (1/2, 1/2, 0)", "highest_frequency_cm-1": 1199, "optical_frequencies_at_gamma_cm-1": [-32, 41, 71, 95, 107, 112, 151, 159, 171, 176, 202, 203, 278, 295, 302, 321, 326, 506, 510, 518, 522, 532, 574, 627, 627, 856, 889, 915, 941, 1050, 1052, 1056, 1061], "highest_longitudinal_frequency_at_gamma_cm-1": 1199, "frequencies_at_zone_boundary_cm-1": {"q = (1/2, 1/2, 0)": [-70, 50, 60, 98, 100, 110, 135, 146, 151, 167, 185, 198, 221, 273, 282, 293, 330, 338, 340, 343, 477, 485, 515, 516, 546, 554, 642, 664, 864, 882, 922, 943, 1036, 1047, 1106, 1173], "q = (1, 0, 0)": [-61, 65, 69, 75, 77, 83, 116, 122, 141, 143, 186, 189, 216, 231, 243, 253, 257, 292, 346, 368, 503, 516, 528, 533, 559, 560, 631, 640, 864, 881, 911, 944, 1053, 1062, 1068, 1127], "q = (0, 0, 1/2)": [-9, -9, 55, 55, 65, 65, 108, 108, 156, 156, 171, 171, 194, 194, 274, 274, 303, 303, 324, 324, 506, 506, 520, 520, 563, 563, 626, 626, 922, 922, 932, 932, 1053, 1053, 1056, 1056], "q = (1/2, 1/2, 1/2)": [54, 54, 86, 86, 98, 98, 144, 144, 169, 169, 193, 193, 274, 274, 287, 287, 337, 337, 343, 343, 478, 478, 514, 514, 551, 551, 649, 649, 889, 889, 936, 936, 1038, 1038, 1129, 1129], "q = (1, 0, 1/2)": [66, 66, 80, 80, 84, 84, 122, 122, 146, 146, 188, 188, 236, 236, 252, 252, 286, 286, 358, 358, 510, 510, 538, 538, 548, 548, 634, 634, 892, 892, 929, 929, 1057, 1057, 1088, 1088]}, "dispersion_cm-1": {"(ζ, 0, 0)": {"ζ = 0": [-32, 0, 0, 0, 41, 71, 95, 112, 151, 154, 159, 171, 202, 203, 278, 295, 302, 321, 326, 353, 506, 510, 522, 532, 535, 574, 627, 627, 856, 889, 915, 941, 1050, 1052, 1061, 1199], "ζ = 1/2": [15, 34, 51, 70, 110, 121, 126, 126, 138, 176, 181, 197, 213, 267, 277, 293, 322, 325, 336, 348, 503, 508, 522, 526, 533, 568, 629, 636, 860, 885, 913, 943, 1037, 1047, 1104, 1178], "ζ = 1": [-61, 65, 69, 75, 77, 83, 116, 122, 141, 143, 186, 189, 216, 231, 243, 253, 257, 292, 346, 368, 503, 516, 528, 533, 559, 560, 631, 640, 864, 881, 911, 944, 1053, 1062, 1068, 1127]}, "(0, ζ, 0)": {"ζ = 0": [-32, 0, 0, 0, 41, 71, 95, 107, 112, 151, 159, 171, 176, 202, 203, 278, 302, 321, 326, 351, 506, 513, 518, 522, 532, 574, 627, 685, 856, 889, 935, 941, 1050, 1052, 1056, 1144], "ζ = 1/2": [-62, 44, 58, 66, 103, 121, 128, 134, 136, 143, 147, 159, 194, 209, 222, 288, 292, 312, 335, 352, 494, 512, 519, 520, 544, 556, 643, 675, 863, 883, 922, 946, 1051, 1059, 1063, 1138], "ζ = 2/3*": [-64, 56, 69, 77, 103, 112, 118, 125, 133, 139, 166, 176, 213, 222, 226, 273, 290, 291, 341, 360, 504, 508, 518, 533, 542, 554, 641, 664, 865, 881, 916, 946, 1052, 1060, 1067, 1133], "ζ = 1": [-61, 65, 69, 75, 77, 83, 116, 122, 141, 143, 186, 189, 216, 231, 243, 253, 257, 292, 346, 368, 503, 516, 528, 533, 559, 560, 631, 640, 864, 881, 911, 944, 1053, 1062, 1068, 1127]}, "(0, 0, ζ)": {"ζ = 0": [-32, 0, 0, 0, 41, 95, 107, 112, 151, 159, 162, 171, 176, 203, 267, 278, 295, 302, 321, 326, 506, 510, 518, 522, 552, 574, 627, 627, 889, 915, 941, 953, 1050, 1052, 1056, 1061], "ζ = 1/4*": [-26, 8, 21, 44, 58, 84, 106, 111, 152, 164, 165, 168, 185, 201, 269, 284, 286, 309, 322, 325, 505, 508, 519, 522, 555, 571, 627, 627, 900, 919, 935, 948, 1051, 1053, 1055, 1059], "ζ = 1/2": [-9, -9, 55, 55, 65, 65, 108, 108, 156, 156, 171, 171, 194, 194, 274, 274, 303, 303, 324, 324, 506, 506, 520, 520, 563, 563, 626, 626, 922, 922, 932, 932, 1053, 1053, 1056, 1056]}}, "density_of_states": {"bin_width_cm-1": 100, "percent_of_modes": [13, 19, 13, 9, 3, 14, 6, 0, 5, 6, 8, 4], "percent_imaginary": 1.0}, "mean_frequency_cm-1": null, "zero_point_energy_meV_per_atom": null, "vibrational_entropy_J_per_K_mol_atoms": null, "isochoric_heat_capacity_J_per_K_mol_atoms": null}, "measured": ["Measured on SbPO4 (monoclinic layered, P21/m): highest zone-centre phonon 1053 cm⁻¹ (powder, 300 K, Raman scattering)."], "ground_state": {"method": "r²SCAN", "program": "our DFT code", "energy_above_hull_meV_per_atom": 56, "magnetic_order": "none"}, "notes_on_the_results": {"notes": ["There are imaginary modes at 5 of the 10 wavevectors that were calculated. The lowest calculated mode is 70i cm⁻¹ at q = (1/2, 1/2, 0). It has 61% of its kinetic energy on O, 22% on P and 17% on Sb, and moves the atoms mostly along c. O moves furthest. So the crystal would distort at 0 K, unless zero-point motion prevents it. Heat can make such a structure stable, which harmonic phonons can't show.", "The sums over the modes don't count as values, since they need every mode to be real. With every imaginary mode, which is 1.0% of all, taken as a real one of the same size, the sums over the zone give a mean frequency of 447 cm⁻¹, a zero-point energy of 83.1 meV per atom, and at 298 K an entropy of 20.3 and a heat capacity of 17.0 J/(K·mol of atoms). The lowest gap in the spectrum runs from 368 to 477 cm⁻¹.", "The remaining notes are on the crystal's structure and ground state.", "The crystal lies 56 meV per atom above another structure of this formula, one from the Materials Project in space group P2_1/m, whose strongest bonds, judged by their lengths, form layers."]}, "run_times": {"this_property": ["Our DFT code, r²SCAN single point, 51 runs: from 12 s (12 atoms, 64 k-points) to 37 s (24 atoms, 32 k-points) on 4 vCPUs (Intel Xeon), summing to 25 min.", "Our DFT code, r²SCAN single point, 23 runs (48 atoms, 16 k-points): 8 to 35 s each on 16 vCPUs, summing to 6.4 min.", "Our DFT code, r²SCAN DFPT permittivity and Born charges with their ground state (12 atoms, 75 k-points, further k-points of its own for the field's response): 18 s on 16 vCPUs (Intel Xeon).", "phonopy, phonon spectrum and thermal properties from given force constants (12 atoms): 3 s on 4 vCPUs (AMD EPYC).", "phonopy, phonon density of states from given force constants (12 atoms): 2 s on 4 vCPUs (AMD EPYC).", "phonopy, phonon dispersion from given force constants (12 atoms): 1 s on 4 vCPUs (AMD EPYC).", "Together these used 3.4 vCPU-hours."]}}